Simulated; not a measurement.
{"formula": "Li4CeNp3S8", "space_group": "R-3m", "property": "band gap", "method": {"name": "HSE06, without phonons or spin–orbit coupling", "program": "dft", "known_error": "We have no test on such magnets, and in our tests on four magnetic dioxides of actinides HSE06 missed the measured gap by 0.3 eV on average."}, "notes": ["Whether the gap is direct is left open, since the calculated cell is nearly 4 copies of a smaller one, whose bands it folds together.", "HSE06 with spin–orbit coupling isn't set up here for magnets.", "Spin–orbit coupling, which is left out, splits a partly filled f shell, and may change this gap markedly.", "The remaining notes are on the crystal's structure and ground state.", "r²SCAN leaves the 4f electron of trivalent Ce at the Fermi level, which can make an insulator a metal. A partly filled 4f shell has several states in r²SCAN, and a calculation can end in one that is up to 0.1 eV per atom above the lowest.", "A partly filled 5f shell has several states in r²SCAN, and a calculation can end in one that is up to 0.1 eV per atom above the lowest, with another gap and another ranking of the magnetic orders.", "The ground state's moments on neptunium are the spins alone, without the orbital moments that spin–orbit coupling brings. The real moments on neptunium, and their order, may be quite different, or they may vanish.", "r²SCAN puts the filled 5f levels of neptunium too high and the empty ones too low, so the real gap may be much wider than r²SCAN's.", "r²SCAN can choose the wrong magnetic order, or give one to a crystal that really has none."], "caution": "Some of these results are doubtful; see the notes after them.", "structure": {"cell": {"a": 8.102, "c": 18.536}, "sites": [["Li", "3a", 0, 0, 0], ["Li", "9e", 0.5, 0, 0], ["Ce", "3b", 0, 0, 0.5], ["Np", "9d", 0.5, 0, 0.5], ["S", "6c", 0, 0, 0.2504], ["S", "18h", 0.1652, 0.8348, 0.0817]], "relaxed_in": "r²SCAN", "starting_structure": "a calculated one from the Alexandria database"}, "values": {"band_gap_eV": 1.49, "gap_type": null, "least_direct_gap_eV": null, "band_gap_with_spin_orbit_eV": null}, "ground_state": {"method": "r²SCAN", "program": "dft", "energy_above_hull_meV_per_atom": 32, "band_gap_eV": 0.37, "magnetic_order": "ferrimagnetic", "kind_of_order_is_decided_in_this_method": false}, "notes_on_the_results": {"notes": ["HSE06's state is the lower of two that were found with the d or f orbitals filled differently, by 67 meV per atom.", "The remaining notes are on the crystal's structure and ground state.", "The magnetic order is undecided, since the lowest states are too close to rank with confidence.", "A further run with spin–orbit coupling ended with markedly other moments than the ground state's, which may or may not be the coupling's doing."]}, "run_times": {"this_property": ["HSE06 single point with band energies, 2 runs (16 atoms, 3×3×3 k-mesh, bands at 5 k-points, spin-polarised): 7.8 to 19 min each on 16 vCPUs (Intel Xeon).", "PBEsol+U single point, 6 runs (16 atoms, 9 k-points, spin-polarised): 30 s to 4.4 min each on 4 vCPUs (Intel Xeon), summing to 15 min.", "PBEsol+U search for the lowest filling of the orbitals (16 atoms, 9 k-points, spin-polarised, light settings): 5.8 min on 4 vCPUs (Intel Xeon).", "Together these used 8.6 vCPU-hours."]}}